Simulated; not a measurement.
{"formula": "C12H17PS3", "space_group": "P2_1", "property": "refractive index and optical absorption", "method": {"name": "r²SCAN+rVV10 by independent particles, moved to HSE06's gap, without excitons, local fields, phonons or spin–orbit coupling", "program": "dft", "known_error": "In our tests on three crystals of molecules or rare-gas atoms the refractive index was 6 to 9% too high, partly because their relaxed cells are denser than the measured ones."}, "notes": ["Local fields, which are strong in a molecule or a molecular ion, would lower the index most along its bonds, and can halve the birefringence.", "The onsets rest on HSE06's gap, which is too narrow in such crystals, and leave out excitons, which lower a real edge and so take back much of that error, or reverse it. In our two tests, that gap lay 0.3 and 0.4 eV above the measured edge of absorption.", "Coordinates of k are in the reciprocal axes of the conventional cell.", "The remaining notes are on the crystal's structure and ground state.", "In a crystal of molecules, the gap in r²SCAN+rVV10 was typically 35 to 45% narrower than by G₀W₀ in our tests."], "values": {"refractive_index_at_long_wavelengths": 1.8, "electronic_permittivity": 3.24, "refractive_index_at_589_nm": 1.84, "refractive_index_at_589_nm_by_polarisation": {"along b": 1.75, "at 32° from a": 1.86, "at 22° from c": 1.89}, "birefringence_at_long_wavelengths": 0.121, "birefringence_at_589_nm": 0.136, "abbe_number": 31, "onset_of_direct_absorption_at_1_per_μm_eV": 4.54, "onset_above_band_gap_eV": 0.41, "onset_of_direct_absorption_at_10_per_μm_eV": 4.97, "direct_absorption_at_589_nm_per_μm": 0, "efficiency_of_an_ideal_solar_cell_0.5_μm_thick_by_direct_absorption_percent": 0.0}, "structure": {"cell": {"a": 6.549, "b": 7.129, "c": 14.478, "beta": 100.41}, "sites": [["C", "2a", 0.0132, 0, 0.4902], ["C", "2a", 0.0586, 0.033, 0.5861], ["C", "2a", 0.1417, 0.4514, 0.0581], ["C", "2a", 0.1618, 0.0344, 0.4346], ["C", "2a", 0.2116, 0.2634, 0.1034], ["C", "2a", 0.2549, 0.099, 0.6277], ["C", "2a", 0.2869, 0.9021, 0.8016], ["C", "2a", 0.3568, 0.1004, 0.4757], ["C", "2a", 0.3679, 0.7868, 0.116], ["C", "2a", 0.4037, 0.7432, 0.7639], ["C", "2a", 0.4048, 0.1314, 0.5721], ["C", "2a", 0.4348, 0.7283, 0.2178], ["H", "2a", 0.0588, 0.5083, 0.3709], ["H", "2a", 0.0408, 0.4197, 0.9912], ["H", "2a", 0.0512, 0.5328, 0.1005], ["H", "2a", 0.0732, 0.1747, 0.0966], ["H", "2a", 0.1384, 0.4465, 0.5414], ["H", "2a", 0.1247, 0.0092, 0.3596], ["H", "2a", 0.1207, 0.8683, 0.7854], ["H", "2a", 0.2204, 0.8608, 0.1096], ["H", "2a", 0.3263, 0.6269, 0.2383], ["H", "2a", 0.3462, 0.7247, 0.6886], ["H", "2a", 0.3213, 0.1935, 0.0662], ["H", "2a", 0.3296, 0.914, 0.8778], ["H", "2a", 0.369, 0.6131, 0.7979], ["H", "2a", 0.4317, 0.8539, 0.2614], ["H", "2a", 0.473, 0.1283, 0.4327], ["H", "2a", 0.4418, 0.682, 0.3972], ["H", "2a", 0.4812, 0.8824, 0.0947], ["P", "2a", 0.3031, 0.1368, 0.7533], ["S", "2a", 0.1015, 0.3065, 0.7957], ["S", "2a", 0.3172, 0.2622, 0.2286], ["S", "2a", 0.3418, 0.6038, 0.0276]], "relaxed_in": "r²SCAN+rVV10", "starting_structure": "a measured one from the Crystallography Open Database"}, "ground_state": {"method": "r²SCAN+rVV10", "program": "dft", "energy_above_hull_meV_per_atom": 104, "magnetic_order": "none"}, "notes_on_the_results": {"notes": ["Every transition is moved up by 0.91 eV, which makes the least direct gap 4.20 eV, as in HSE06. The band gap in HSE06 is 4.13 eV, and without phonons nothing is absorbed between the two.", "The transition across r²SCAN+rVV10's least direct gap, at the zone-boundary point k = (0.5, 0, 0), is forbidden or nearly so: its Kane energy 2|p|²/m is under 0.01 eV. The first transition at that point whose mean Kane energy is 1 eV or more lies 1.24 eV higher.", "Direct absorption that is under 1 per μm, but can still matter in a thick piece, begins at the least direct gap of 4.20 eV.", "Some polarisation reaches 1 per μm at 4.47 eV, and at 4.69 eV all of them do, a spread of 0.23 eV. The first polarisation lies at 31° from a and the last along a, 30° apart.", "Up to 11 eV, the mean ε₂, smoothed by 0.1 eV, has peaks of 0.67 at 5.0 eV and 4.2 at 6.3 eV."]}, "run_times": {"this_property": ["HSE06 single point with band energies (66 atoms, 12 k-points, bands at 6 k-points): 32 s on 32 vCPUs (Intel Xeon).", "r²SCAN+rVV10 single point with independent-particle optics (66 atoms, 30 k-points, 248 bands, k·p interpolation between the k-points): 41 s on 16 vCPUs (AMD EPYC).", "r²SCAN+rVV10 single point with independent-particle optics (66 atoms, 30 k-points, 1 k-point for the optics, 93 empty bands): 30 s on 16 vCPUs (AMD EPYC).", "Together these used 36 vCPU-minutes."]}}